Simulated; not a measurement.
{"formula": "Sr2ZnP2", "space_group": "Ibam", "property": "point defect", "of": {"defect": "Zn vacancy"}, "method": {"name": "r²SCAN+rVV10 supercell at one k-point, searched from several starting structures in PBEsol, corrected for its size, and set against HSE06's band edges", "program": "VASP 6.6.1, with our DFT code for the band edges and the permittivity, and pydefect 0.10.1 for the correction"}, "notes": ["Charges from +4 to −2 were calculated, in a supercell of 50 atoms whose images lie 11.6 Å apart. There, at one mean-value k-point, away from Γ, VASP relaxed 29 defect structures with PBEsol, and then, with r²SCAN+rVV10, the best at each charge that the defect held. A relaxation stops, often at its first step in the second functional, once it is predicted to gain under 4 meV more in the first or 8 meV in the second, and that gain is counted. One that runs out of steps may have up to 50 meV left. The size correction (after Kumagai and Oba) uses a static permittivity of 14 to 21 by axis.", "At a charge of 0 or above, the vacancy's holes can bond the anions around it in many ways. So further starting structures brought those anions together, or moved one towards the empty site. The most promising new structures, if any, were also relaxed in r²SCAN+rVV10, and count where it finds them clearly lower. A still lower one isn't ruled out.", "Only the nearest neighbours are listed, so longer bonds may be left out."], "caution": "Some of these results are doubtful; see the notes after them.", "structure": {"cell": {"a": 6.443, "b": 12.456, "c": 6.173}, "sites": [["Sr", "8j", 0.1912, 0.3594, 0], ["Zn", "4a", 0, 0, 0.25], ["P", "8j", 0.2089, 0.1109, 0]], "relaxed_in": "r²SCAN+rVV10", "starting_structure": "a calculated one from the Open Quantum Materials Database"}, "values": {"host_band_gap_eV": 1.4, "stable_charges": [0, -1, -2], "transition_levels": [{"charges": "0/-1", "above_valence_band_eV": 0.02, "below_conduction_band_eV": 1.38, "kind": "shallow acceptor"}, {"charges": "-1/-2", "above_valence_band_eV": 0.1, "below_conduction_band_eV": 1.3, "kind": "shallow acceptor"}], "formation_energy_with_fermi_level_at_valence_band_top_eV": {"+2": 1.91, "0": 1.71, "-1": 1.74, "-2": 1.83}, "formation_energy_with_fermi_level_in_mid_gap_eV": 0.44, "growth_for_these_energies": {"favours_the_defect": "most", "chemical_potentials_from_elements_at_0_K_eV": {"Zn": -0.58}, "in_equilibrium_with": ["solid SrP from the Materials Project"]}, "opposite_growth": {"chemical_potentials_from_elements_at_0_K_eV": {"Zn": -0.11}, "in_equilibrium_with": ["solid Sr₄Zn₅₁ from the Materials Project", "solid SrZn₂P₂ from the Materials Project"], "adds_to_formation_energy_eV": 0.47}}, "ground_state": {"method": "r²SCAN+rVV10", "program": "our DFT code", "energy_above_hull_meV_per_atom": 0, "magnetic_order": "none"}, "notes_on_the_results": {"notes": ["Aligned by the mean electrostatic potential, HSE06's valence-band top lies 0.27 eV below r²SCAN+rVV10's, and its conduction-band bottom 0.14 eV above r²SCAN+rVV10's, whose gap is 0.99 eV with the supercell's settings. Unless it is said below, a deep level stays put while those edges move, so its depth changes by that edge's shift.", "The level (0/−1) is shallow: no deeper state of its hole was found by a search that began in PBEsol, and a hydrogen-like model with a calculated band mass of 0.54 free-electron masses binds it by roughly 0.024 eV. The level (−1/−2) is shallow: no deeper state of its hole was found by a search that began in PBEsol, and a hydrogen-like model with a calculated band mass of 0.54 free-electron masses binds it by roughly 0.097 eV. No positive state was found to be stable in the gap (though the crossing (+2/−2) lies only 0.02 eV inside the valence band).", "At a charge of −2, its 4 nearest P (at first 2.47 Å away) move about 0.2 Å outwards.", "At a charge of +2 it or the atoms near it can rearrange, but the best such structure that was found misses being stable by 0.19 eV where it comes nearest: one P atom nearby moves 2.0 Å, into the empty site, and then has 2 P at 2.23 to 2.27 Å and 1 Zn at 2.63 Å.", "With the Fermi level at the valence-band top, the formation energy is 2.12 eV at a charge of +4, 2.14 eV at +3 and 2.28 eV at +1. By these runs those charges are never stable, and in a larger cell the defect may not keep them.", "With the Fermi level less than 0.48 eV below the conduction-band bottom its energy is below zero, so it would form until it had pushed the Fermi level back.", "The remaining notes are on the crystal's structure and ground state.", "At its size, the gap in r²SCAN+rVV10 is typically 20 to 40% too narrow, by our tests, and can be under half the real one."], "on_the_method": {"known_error": "This sort of defect wasn't checked systematically, but donors' levels deeper than 0.1 eV were 0.4 eV from measured ones on average, and anion vacancies' 0.6 eV; formation energies were 0.5 eV off for Schottky and Frenkel pairs, nearly all in halides, and a like calculation of neutral oxygen vacancies was 0.8 eV off."}}, "run_times": {"this_property": ["Our DFT code, r²SCAN single point, 2 runs (10 atoms): 10 s (36 k-points) and 14 s (147 k-points) on 4 vCPUs (AMD EPYC).", "Our DFT code, r²SCAN single point with band energies, 2 runs (10 atoms, 36 k-points): 8 s (bands at 8 k-points) and 21 s (bands at 63 k-points) on 4 vCPUs (AMD EPYC).", "Our DFT code, HSE06 single point with band energies (10 atoms, 75 k-points, bands at 1 k-point): 2.1 min on 16 vCPUs (Intel Xeon).", "Our DFT code, r²SCAN single point with band energies (10 atoms, 75 k-points, bands at 4 k-points): 10 s on 4 vCPUs (Intel Xeon).", "Our DFT code, r²SCAN DFPT Γ-point phonons, permittivity and Born charges with their ground state (10 atoms, 96 k-points, further k-points of its own for the field's response): 40 s on 16 vCPUs (Intel Xeon).", "pydefect, finite-size charge corrections, 29 runs: 1 to 2 s each on 4 vCPUs, summing to 36 s.", "Its runs, timed or not, include those on the perfect crystal, and any on an element, but not those behind its hull of competing phases."]}}